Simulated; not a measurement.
{"formula": "Sr2CaCu3O6", "space_group": "P4/mmm", "property": "magnetic ground state among collinear orders", "method": {"name": "r²SCAN+U (U = 3 eV on Cu)", "program": "dft", "known_error": "It can choose the wrong order, or give one to a crystal that really has none, and on three antiferromagnets of divalent Cu in our tests, r²SCAN with a U made the strongest coupling 1.3 to 1.9 times the measured one. Its competing phases and elements may have used any of our builds. Put on one zero, their energies agreed within 0.13 meV per atom in nine of ten, but about one magnetic run in fifty ended in another state."}, "notes": ["The moments are spins alone, and a site's is that within a sphere whose radius is about 0.4 of its atom's shortest bond.", "A label such as Cu1 counts that element's sites, in the structure's order."], "caution": "Some of these results are doubtful; see the notes after them.", "structure": {"cell": {"a": 3.754, "c": 11.663}, "sites": [["Sr", "2g", 0, 0, 0.2971], ["Ca", "1a", 0, 0, 0], ["Cu", "1d", 0.5, 0.5, 0.5], ["Cu", "2h", 0.5, 0.5, 0.1462], ["O", "2h", 0.5, 0.5, 0.3463], ["O", "4i", 0, 0.5, 0.134]], "relaxed_in": "r²SCAN+U (U = 3 eV on Cu)", "starting_structure": "a calculated one from the Alexandria database"}, "values": {"magnetic_order": "antiferromagnetic", "kind_of_order_is_decided_in_this_method": false, "net_moment_μB_per_formula_unit": 0.0, "site_moments_μB": {"Cu1": [0.08, -0.08], "Cu2": [0.45, -0.45], "O1": [0.06, -0.06], "O2": [0.03, -0.03]}, "list_of_orders": [{"order": "the ground state's order (spins opposed in all of the Cu2–Cu2 pairs at 3.40 Å, none at 3.75 Å and none at 8.26 Å)", "energy_meV_per_magnetic_atom": -2.5}, {"order": "spins opposed in all of the Cu2–Cu2 pairs at 3.40 Å, none at 3.75 Å and all at 8.26 Å", "energy_meV_per_magnetic_atom": -1.2}, {"order": "parallel spins", "energy_meV_per_magnetic_atom": 0}, {"order": "spins opposed in none of the Cu2–Cu2 pairs at 3.40 Å, 1/4 at 3.75 Å and none at 8.26 Å", "energy_meV_per_magnetic_atom": 4.5}, {"order": "spins opposed in none of the Cu2–Cu2 pairs at 3.40 Å, all at 3.75 Å and all at 8.26 Å (0.3 μB on Cu)", "energy_meV_per_magnetic_atom": 14.7}]}, "ground_state": {"method": "r²SCAN+U", "program": "dft", "energy_above_hull_meV_per_atom": 90}, "notes_on_the_results": {"notes": ["By their coarse meshes of k-points, the list's energies can be several meV off.", "The magnetic order is undecided, since the lowest states are too close to rank with confidence. One of them has a net moment of 0.8 μB per formula unit, and the values are for another. Spins are opposed in all of the Cu2–Cu2 pairs at 3.41 Å and in none at 3.75 Å. The spins form (001) layers 3.4 to 8.3 Å apart, two up and two down. The pairs that O bridges at over 140° are Cu–O–Cu at 3.75 Å (171°), all parallel.", "This is the lowest state found from 14 collinear starts. The list's distances and energies, per magnetic atom, are from rougher runs with fewer k-points, on the structure relaxed from parallel spins. With the two compared states relaxed and with the full k-points, this state lies 1.1 meV per magnetic atom below parallel spins. The list leaves out further states, from +14.8 up. The atoms that count as magnetic here are 2/3 of the Cu.", "The electrons with a U may settle in several states, and this is the lowest that a search found in this cell.", "The crystal comes out as a metal with its U, which suits insulators: a U favours moments, and an order of charges or orbitals that would open a gap can be missed."]}}